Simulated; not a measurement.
{"formula": "MnFeBr4", "space_group": "C2/m", "property": "magnetic ground state among collinear orders", "method": {"name": "r²SCAN+U+rVV10 (U = 1.7 eV on Mn and 2.5 eV on Fe)", "program": "dft", "known_error": "On oxides and halides with a U in our tests, it told rightly whether a magnet has a net moment or is an antiferromagnet in 158 of 184, missed measured ordered moments by 0.3 μB on average, and gave an order to 10 of 11 that really have none. Its competing phases and elements may have used any of our builds. Put on one zero, their energies agreed within 0.13 meV per atom in nine of ten, but about one magnetic run in fifty ended in another state."}, "notes": ["The moments are spins alone, and a site's is that within a sphere whose radius is about 0.4 of its atom's shortest bond.", "A label such as Br1 counts that element's sites, in the structure's order.", "In our tests on five chlorides and bromides, the gap in r²SCAN with a U was up to 1.5 eV too narrow.", "With a U, an order of the d orbitals can distort a crystal far more than it really does."], "caution": "Some of these results are doubtful; see the notes after them.", "structure": {"cell": {"a": 6.643, "b": 3.791, "c": 12.697, "beta": 100.35}, "sites": [["Mn", "2a", 0, 0, 0], ["Fe", "2d", 0, 0.5, 0.5], ["Br", "4i", 0.206, 0, 0.6182], ["Br", "4i", 0.3751, 0, 0.1231]], "relaxed_in": "r²SCAN+U+rVV10 (U = 1.7 eV on Mn and 2.5 eV on Fe)", "starting_structure": "a calculated one, made by putting other elements into a structure from the Materials Project or the Crystallography Open Database and relaxing it with the learned potential PET-OMat"}, "values": {"magnetic_order": "ferrimagnetic", "kind_of_order_is_decided_in_this_method": true, "net_moment_μB_per_formula_unit": 1.0, "magnetisation_T": 0.074, "site_moments_μB": {"Mn": 4.55, "Fe": -3.65, "Br1": -0.08, "Br2": 0.07}, "list_of_orders": [{"order": "the ground state's order (spins opposed in none of the Mn–Mn pairs at 3.79 Å, none of the Fe–Fe pairs at 3.79 Å and all of the Fe–Mn pairs at 6.63 Å)", "energy_meV_per_magnetic_atom": -1.0}, {"order": "spins opposed in none of the Mn–Mn pairs at 3.79 Å, none of the Fe–Fe pairs at 3.79 Å and half of the Fe–Mn pairs at 6.63 Å", "energy_meV_per_magnetic_atom": -0.5}, {"order": "parallel spins", "energy_meV_per_magnetic_atom": 0}, {"order": "spins opposed in all of the Mn–Mn pairs at 3.79 Å, none of the Fe–Fe pairs at 3.79 Å and half of the Fe–Mn pairs at 6.63 Å", "energy_meV_per_magnetic_atom": 0.1}]}, "ground_state": {"method": "r²SCAN+U+rVV10", "program": "dft", "energy_above_hull_meV_per_atom": 2}, "notes_on_the_results": {"notes": ["By their coarse meshes of k-points, the list's energies can be several meV off.", "The crystal's structure is within 0.1 Å of space group R-3m.", "The crystal's relaxation began in space group R-3m with 6 atoms in the primitive cell, and didn't keep that symmetry.", "Spins are parallel out to 6.59 Å, and opposed in all of the Fe–Mn pairs at 6.62 Å and in none of the Fe–Fe pairs at 6.64 Å.", "This is the lowest state found from 17 collinear starts. The list's distances and energies, per Mn or Fe atom, are from rougher runs with fewer k-points, on the structure relaxed from parallel spins. With the two compared states relaxed and with the full k-points, this state lies 1.0 meV per Mn or Fe atom below parallel spins. The list leaves out further states, from +0.1 up.", "The electrons with a U may settle in several states, and this is the lowest that a search found in this cell. The orbitals with a U have less symmetry than the starting structure, and the atoms were free to follow. A run that starts from free atoms' orbitals, with high parallel spins, ends instead in a metal. That lies 108 meV per atom above the lowest state that a search of the orbitals finds, with both on a starting guess that a learned potential had relaxed and DFT hadn't."]}}